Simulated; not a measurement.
{"formula": "Ba6AsP2O", "space_group": "P2_1/c", "property": "band gap", "method": {"name": "HSE06, without phonons or spin–orbit coupling", "program": "dft", "known_error": "In our tests HSE06 left no gap in two magnets that are measured to have one of about 1 eV or more."}, "notes": ["The calculation keeps the crystal's symmetry, so it could miss a gap that needs orbitals or charges to order, or atoms to pair."], "caution": "The crystal's structure or ground state is in some doubt; see the notes after the results.", "structure": {"cell": {"a": 7.421, "b": 8.303, "c": 13.027, "beta": 122.4}, "sites": [["Ba", "4e", 0.121, 0.0528, 0.2678], ["Ba", "4e", 0.2754, 0.6719, 0.0695], ["Ba", "4e", 0.4107, 0.2002, 0.0718], ["As", "2a", 0, 0, 0], ["P", "4e", 0.3039, 0.0982, 0.7546], ["O", "2d", 0.5, 0, 0.5]], "relaxed_in": "r²SCAN+rVV10", "starting_structure": "a calculated one from the Alexandria database"}, "values": {"band_gap_eV": 0.0}, "ground_state": {"method": "r²SCAN+rVV10", "program": "dft", "energy_above_hull_meV_per_atom": 111, "band_gap_eV": 0.0, "magnetic_order": "ferromagnetic", "kind_of_order_is_decided_in_this_method": false}, "notes_on_the_results": {"notes": ["It isn't counted as a half-metal in HSE06: the minority spin has a gap of 1.45 eV, but the Fermi level lies at or beyond its upper edge.", "The remaining notes are on the crystal's structure and ground state.", "The magnetic order is undecided, since a rougher run with opposed spins, which are slight within the atomic spheres, ended near or below parallel spins and wasn't followed up. DFT often gives a metal weak moments that the real one lacks, so this one's may not be real."]}, "run_times": {"this_property": ["HSE06 single point with band energies (20 atoms, 18 k-points, bands at 13 k-points, spin-polarised): 2.1 min on 32 vCPUs (Intel Xeon)."]}}